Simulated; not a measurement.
{"reaction": "[Mo(OH)₄(H₂O)₂] + HF ⇌ [MoF(OH)₃(H₂O)₂] + H₂O", "what": "Exchange of hydroxide, oxide or water for HF, to give Mo(IV) with 1 × fluoride, at a net charge of 0", "ligand": {"name": "fluoride", "as_a_neutral_molecule": "HF", "SMILES_without_its_movable_protons,_and_with_its_donors_numbered": "[F-:1]"}, "about": "An equilibrium in water at 25 °C and infinite dilution, of the sort that decides what wet etches, cleans and polishes dissolve and keep in solution. A complex here has one central atom, and is given in its lowest form found, with whatever number of bound waters that has. Ions and ligands are crossed to fill series, so many of these species would really precipitate, polymerise or react further, or form too slowly to be seen, and none of that is considered.", "series": ["Exchange of hydroxide, oxide or water for HF, to give M(IV) with 1 × fluoride, at a net charge of 0", "Exchange of hydroxide, oxide or water for L, with a charge of 0, to give Mo(IV) with 1 × L, at a net charge of 0", "Exchange of hydroxide, oxide or water for HF, to give Mo(IV) with n × fluoride, at a net charge of 0", "Exchange of hydroxide, oxide or water for HF, to give Mo(IV) with 1 × fluoride, at a net charge of q"], "method": {"solvent": "There are two models of the water, both inside a continuum. The fuller one gives each solute 12 explicit outer waters, beyond any that are bound to its centre. The other has no outer waters. The continuum has no hydrogen bonds, and hydrates small or highly charged ions too weakly, so without outer waters a reaction that neutralises charge is often too favourable by many powers of ten.", "structures": "The learned potential OrbMol-v2, with a cheap continuum and corrections from DFT, searched the number of bound waters, the donors, the protons' places, the shape and the conformation. The lowest forms were then relaxed in B3LYP-D4 by PySCF, in C-PCM water with SMD's radii, with def2-SVP on H to F, def2-TZVP on heavier atoms (less the main groups' f functions), and diffuse functions on N, chalcogens and halogens. They were ranked by their free energy in ωB97M-V, the main method, less 8 kJ/mol for each bound water, which is our estimate of its gain from outer waters. The lowest was given outer waters, as were any close second and any likely form with one or two more bound waters, which may last only among outer ones. The lowest of those was then taken, by that method and the potential's vibrations, or by DFT's own where those were in doubt. It's used in every method. The model with no outer waters uses the form from which that cluster was begun, which needn't be its own lowest. Except under its clusters, a species is described below as it is with no outer waters.", "outer_waters": "The learned potential searched about 250 arrangements of the outer waters on that form, and B3LYP-D4 relaxed the whole of the likeliest cluster in which the solute keeps its protons and ligands. Its vibrations are from one-sided differences of DFT's forces, less the potential's estimate of their anharmonic error. A solute X has the chemical potential of X(H₂O)₁₂, less that of (H₂O)₁₂ at a twelfth of the liquid's concentration. One minimum so stands for the liquid's many arrangements. Bound waters may come off as it relaxes, which leaves more than 12 outer ones, and those further ones are subtracted at water's own chemical potential. The solute's conformation isn't searched again among the waters, so it may keep an inner hydrogen bond that they would really open. A free ligand, or an ion with only water's ligands, usually has the mean of two or three independent searches. Any CCSD(T) value with outer waters is ωB97M-V's, plus what CCSD(T) changes in the reaction without them, in which each proton is for this counted as H₃O⁺ less H₂O. There is none if a species has another form among the waters.", "free_energies": "All methods share the terms for nuclear motion: a rigid rotor with B3LYP-D4's unscaled harmonic vibrations, from differences of its forces, with Grimme's free-rotor entropy for modes under about 100 cm⁻¹. Small imaginary wavenumbers, which waters' nearly free turns often give, count as real. The terms include the spin's multiplicity and the symmetry number, which for a complex and its clusters is that of its donors on the nearest ideal polyhedron, halved if it's chiral and its ligand isn't. A linear complex has the whole molecule's, if that is larger. Other forms, conformers and orbital degeneracy aren't counted. Solutes are at 1 mol/L, and water is the pure liquid.", "stand_ins": "So it searched again, with a closed-shell element standing in for the centre, for the outer waters of [Mo(OH)₄(H₂O)₂], and for the outer waters of [MoF(OH)₃(H₂O)₂]. DFT relaxed both results with the real element, and the second was taken if it was clearly lower or a new form.", "energies": "Final energies are single points by PySCF, in the def2-TZVPD basis with density fitting, in SMD's continuum of water at 25 °C, with SMD18's radii for Br and I and at least 2 Å for each metal. Elements past Kr have def2's scalar-relativistic core potentials, and there is no other relativity, no spin–orbit coupling and no counterpoise correction. The second continuum is C-PCM, with 1.2 times the van der Waals radii (1.32 Å for H, and at least 2.4 Å for metals) and no surface tensions. The values in a vacuum are on the same structures. There most ions with two or more negative charges don't bind their last electrons, which only the basis holds in. Open shells are unrestricted. Several fillings of the centre's open shell were tried where its levels lie close.", "water": "With outer waters, a water molecule's chemical potential is the step from (H₂O)₁₂ to (H₂O)₁₃, by the means of about 16 searches of each. Without them, it's that of one molecule in the continuum, at 55.34 mol/L.", "properties": "Charges, spins and Wiberg's bond orders are of ωB97M-V's orbitals in SMD, in intrinsic atomic orbitals that are built on the free atoms' Hartree–Fock orbitals. The frontier levels are that calculation's too, where the lowest empty one is often a diffuse state, and the dipole is about the centre of mass.", "tests": "Of 464 species that were searched again with twice the starts, 13 came out over 14 kJ/mol lower with outer waters, which is 2.5 powers of ten in a constant, and 13 as much higher. The largest fall was 25 kJ/mol. Of 925 searches of outer waters on ions that had several, 1 ended over 25 kJ/mol above their middle one, or the lower of two. Such a stray is left out, but wouldn't be noticed in a complex with a ligand, which nearly always has only one. In 189 reactions with no outer waters, ωB97M-V/def2-QZVPPD was 2.9 kJ/mol from the main method on average (4.2% of their free energies' mean size). In 189 reactions with no outer waters, ωB97M-V by Psi4 was 0.9 kJ/mol from the main method on average (1.3% of their free energies' mean size).", "runs": "The runs below include those on rival forms, whose warnings needn't apply to the forms that are used."}, "results": [{"model": "with 12 outer waters", "equation": "[Mo(OH)₄(H₂O)₂] + HF ⇌ [MoF(OH)₃(H₂O)₂] + H₂O", "known_error": "We found too few measured constants of this sort to check it. As a rough guide, this is the check of our binding constants. Against 553 binding constants that were measured, or follow from measured constants, ωB97M-V's values with 12 outer waters were 2.5 powers of ten off on average (50% of their mean size), with a mean error of +1.8.", "scatter": "Independent searches of one solute's outer waters scatter by about 6 kJ/mol, which here is a standard deviation of about 1.4 in the value.", "log₁₀ K of exchange": {"ωB97M-V": 3.8, "PBE0-D3(BJ)": 3.3, "r²SCAN-D4": 2.3}, "agreement": "The 3 methods agree in sign, and span 1.5, or 39% of ωB97M-V's value. They share the structures and the model of the water, whose errors aren't in that spread."}, {"model": "with no outer waters", "equation": "[Mo(OH)₄(H₂O)₂] + HF ⇌ [MoF(OH)₃(H₂O)₂] + H₂O", "known_error": "We found too few measured constants of this sort to check it. As a rough guide, this is the check of our binding constants. Against 553 binding constants that were measured, or follow from measured constants, ωB97M-V's values with no outer waters were 9.3 powers of ten off on average (185% of their mean size), with a mean error of +9.3.", "log₁₀ K of exchange": {"ωB97M-V": 8.6, "PBE0-D3(BJ)": 8.3, "r²SCAN-D4": 8.9, "LC-ωPBE-D3(BJ)": 9.1}, "agreement": "The 4 methods agree in sign, and span 0.8, or 9% of ωB97M-V's value. They share the structures and the model of the water, whose errors aren't in that spread.", "in_another_continuum": {"ωB97M-V in C-PCM": 8.5}}], "free_energy's_parts_kJ_per_mol": {"ωB97M-V energy in a vacuum": -53.1, "ωB97M-V SMD solvation": -9.5, "B3LYP-D4 nuclear motion, with spin and symmetry": 13.3, "total with no outer waters": -49.3, "ωB97M-V change to the model with outer waters": 27.4, "total with 12 outer waters": -21.9}, "species": [{"species": "[Mo(OH)₄(H₂O)₂]", "spin": "triplet", "spins_tried": ["triplet", "singlet"], "ωB97M-V_⟨S²⟩": 2.008, "coordination_number": 6, "shape": "distorted octahedral", "opposite_each_other": ["H₂O and OH", "H₂O and OH", "OH and OH"], "bonds_to_the_centre": [{"donor": "OH", "B3LYP-D4_lengths_Å": [1.922, 1.964, 1.965, 2.004], "ωB97M-V_bond_orders": [0.83, 0.73, 0.72, 0.67]}, {"donor": "H₂O", "B3LYP-D4_lengths_Å": [2.243, 2.336], "ωB97M-V_bond_orders": [0.25, 0.21]}], "ωB97M-V_charges_e": {"Mo": 1.69, "OH, on average": -0.5, "H₂O, on average": 0.15}, "ωB97M-V_spin_on_the_centre": 1.86, "most_positive_proton": {"on": "O", "ωB97M-V_charge_e": 0.439, "B3LYP-D4_bond_length_Å": 0.972}, "ωB97M-V_levels_eV": {"highest filled": -8.142, "lowest empty": 0.595}, "ωB97M-V_dipole_D": 12.81, "ωB97M-V_SMD_solvation_energy_kJ_per_mol": -195.0, "B3LYP-D4_zero_point_energy_kJ_per_mol": 265.1, "symmetry_number": 2, "searched": {"relaxations by the learned potential": 660, "constitutions ranked by DFT": 36, "forms that DFT began to relax": 19}, "other_forms": [{"form": "[Mo(OH)₄(H₂O)]", "spin": "triplet", "shape": "trigonal bipyramidal", "donors": {"OH": 4, "H₂O": 1}, "free_energy_above_it_with_no_outer_waters_kJ_per_mol": {"ωB97M-V": -6.7, "PBE0-D3(BJ)": -12.8, "r²SCAN-D4": -6.5, "LC-ωPBE-D3(BJ)": -9.7}}, {"form": "[MoO(OH)₂(H₂O)₂]", "spin": "singlet", "shape": "square pyramidal", "donors": {"H₂O": 2, "OH": 2, "O": 1}, "free_energy_above_it_with_no_outer_waters_kJ_per_mol": {"ωB97M-V": 14.5, "PBE0-D3(BJ)": 26.6, "r²SCAN-D4": 43.4, "LC-ωPBE-D3(BJ)": 31.9}}], "forms_compared_with_outer_waters": {"about": "Each is from its own search, and as DFT left it. Their free energies are by ωB97M-V and the learned potential's vibrations, and are unsure by about 10 kJ/mol. ", "forms": [{"form": "[Mo(OH)₄(H₂O)₂]", "spin": "triplet", "shape": "octahedral", "donors": {"OH": 4, "H₂O": 2}, "free_energy_kJ_per_mol": 0}, {"form": "[Mo(OH)₄(H₂O)]", "spin": "triplet", "shape": "trigonal bipyramidal", "donors": {"OH": 4, "H₂O": 1}, "free_energy_kJ_per_mol": 23}]}, "its_clusters_with_outer_waters": [{"hydrogen_bonds_given_to_the_outer_waters": 7, "hydrogen_bonds_taken_from_them": 7, "ωB97M-V_charge_on_them_e": -0.03, "B3LYP-D4_bonds_to_the_centre_Å": {"OH": [1.901, 1.989, 1.991, 2.037], "H₂O": [2.216, 2.295]}, "ωB97M-V_chemical_potential_less_that_with_no_outer_waters_kJ_per_mol": -21.1}, {"hydrogen_bonds_given_to_the_outer_waters": 7, "hydrogen_bonds_taken_from_them": 6, "ωB97M-V_charge_on_them_e": 0.01, "B3LYP-D4_bonds_to_the_centre_Å": {"OH": [1.936, 1.955, 1.976, 2.065], "H₂O": [2.17, 2.289]}, "ωB97M-V_chemical_potential_less_that_with_no_outer_waters_kJ_per_mol": -24.9}]}, {"species": "HF", "spin": "singlet", "most_positive_proton": {"on": "F", "ωB97M-V_charge_e": 0.511, "B3LYP-D4_bond_length_Å": 0.936}, "ωB97M-V_most_negative_donor's_charge_e": -0.51, "ωB97M-V_levels_eV": {"highest filled": -14.327, "lowest empty": 2.126}, "ωB97M-V_dipole_D": 2.17, "ωB97M-V_SMD_solvation_energy_kJ_per_mol": -17.9, "B3LYP-D4_zero_point_energy_kJ_per_mol": 23.4, "symmetry_number": 1, "searched": {"relaxations by the learned potential": 88, "constitutions ranked by DFT": 1, "forms that DFT began to relax": 1}, "its_clusters_with_outer_waters": [{"hydrogen_bonds_given_to_the_outer_waters": 1, "hydrogen_bonds_taken_from_them": 2, "ωB97M-V_charge_on_them_e": 0.17, "ωB97M-V_chemical_potential_less_that_with_no_outer_waters_kJ_per_mol": -12.1}, {"hydrogen_bonds_given_to_the_outer_waters": 1, "hydrogen_bonds_taken_from_them": 1, "ωB97M-V_charge_on_them_e": 0.16, "ωB97M-V_chemical_potential_less_that_with_no_outer_waters_kJ_per_mol": -9.1}, {"hydrogen_bonds_given_to_the_outer_waters": 1, "hydrogen_bonds_taken_from_them": 2, "ωB97M-V_charge_on_them_e": 0.17, "ωB97M-V_chemical_potential_less_that_with_no_outer_waters_kJ_per_mol": -8.6}]}, {"species": "[MoF(OH)₃(H₂O)₂]", "spin": "triplet", "spins_tried": ["triplet", "singlet"], "ωB97M-V_⟨S²⟩": 2.008, "coordination_number": 6, "shape": "distorted octahedral", "opposite_each_other": ["F and H₂O", "H₂O and OH", "OH and OH"], "bonds_to_the_centre": [{"donor": "F", "B3LYP-D4_lengths_Å": [1.982], "ωB97M-V_bond_orders": [0.55]}, {"donor": "OH", "B3LYP-D4_lengths_Å": [1.92, 1.958, 1.959], "ωB97M-V_bond_orders": [0.84, 0.73, 0.74]}, {"donor": "H₂O", "B3LYP-D4_lengths_Å": [2.201, 2.319], "ωB97M-V_bond_orders": [0.29, 0.22]}], "ωB97M-V_charges_e": {"Mo": 1.74, "F": -0.65, "OH, on average": -0.47, "H₂O, on average": 0.16}, "ωB97M-V_spin_on_the_centre": 1.87, "most_positive_proton": {"on": "O", "ωB97M-V_charge_e": 0.442, "B3LYP-D4_bond_length_Å": 0.973}, "ωB97M-V_levels_eV": {"highest filled": -8.38, "lowest empty": 0.506}, "ωB97M-V_dipole_D": 14.96, "ωB97M-V_SMD_solvation_energy_kJ_per_mol": -191.6, "B3LYP-D4_zero_point_energy_kJ_per_mol": 239.3, "symmetry_number": 1, "searched": {"relaxations by the learned potential": 264, "constitutions ranked by DFT": 12, "forms that DFT began to relax": 14}, "other_forms": [{"form": "[MoF(OH)₃(H₂O)]", "spin": "triplet", "shape": "trigonal bipyramidal", "donors": {"F": 1, "OH": 3, "H₂O": 1}, "free_energy_above_it_with_no_outer_waters_kJ_per_mol": {"ωB97M-V": -5.3, "PBE0-D3(BJ)": -11.3, "r²SCAN-D4": -4.6, "LC-ωPBE-D3(BJ)": -8.7}}, {"form": "[MoOF(OH)(H₂O)₂]", "spin": "singlet", "shape": "square pyramidal", "donors": {"F": 1, "OH": 1, "O": 1, "H₂O": 2}, "free_energy_above_it_with_no_outer_waters_kJ_per_mol": {"ωB97M-V": 20.7, "PBE0-D3(BJ)": 35.1, "r²SCAN-D4": 53.4, "LC-ωPBE-D3(BJ)": 38.4}}], "B3LYP-D4_harmonic_wavenumbers_cm⁻¹": "90 112 144 155 165 178 193 207 209 232 236 272 313 360 362 408 417 468 504 542 574 599 633 672 754 787 903 1556 1600 3727 3740 3746 3756 3766 3800 3827", "B3LYP-D4_atoms_Å": "Mo 0.000 0.000 0.000; F -0.073 1.068 1.668; O -1.022 1.356 -0.978; O 1.653 1.456 -0.727; O 1.644 -0.951 0.473; O -1.368 -1.150 0.702; O 0.076 -1.229 -1.825; H -1.228 1.178 -1.910; H 2.484 1.042 -1.011; H 1.376 2.037 -1.455; H 2.189 -0.557 1.174; H -1.643 -1.878 0.119; H -0.262 -0.841 -2.650; H 0.945 -1.609 -2.042", "forms_compared_with_outer_waters": {"about": "Each is from its own search, and as DFT left it. Their free energies are by ωB97M-V and the learned potential's vibrations, and are unsure by about 10 kJ/mol. ", "forms": [{"form": "[MoF(OH)₃(H₂O)₂]", "spin": "triplet", "shape": "octahedral", "donors": {"F": 1, "OH": 3, "H₂O": 2}, "free_energy_kJ_per_mol": 0}, {"form": "[MoF(OH)₃(H₂O)]", "spin": "triplet", "shape": "trigonal bipyramidal", "donors": {"F": 1, "OH": 3, "H₂O": 1}, "free_energy_kJ_per_mol": 19}]}, "its_clusters_with_outer_waters": [{"hydrogen_bonds_given_to_the_outer_waters": 6, "hydrogen_bonds_taken_from_them": 6, "ωB97M-V_charge_on_them_e": 0.04, "B3LYP-D4_bonds_to_the_centre_Å": {"F": [2.023], "OH": [1.908, 1.968, 1.975], "H₂O": [2.151, 2.306]}, "ωB97M-V_chemical_potential_less_that_with_no_outer_waters_kJ_per_mol": -14.5}], "the_first_cluster's_B3LYP-D4_atoms_Å": "Mo 0.000 0.000 0.000; F -0.364 0.577 1.904; O -1.221 1.412 -0.623; O 1.470 1.749 -0.310; O 1.715 -0.823 0.530; O -1.186 -1.469 0.281; O 0.339 -0.582 -2.043; H -1.275 1.554 -1.585; H 2.390 1.453 -0.381; H 1.319 2.369 -1.079; H 1.956 -0.771 1.490; H -1.165 -2.209 -0.381; H 0.088 0.123 -2.701; H 1.222 -0.954 -2.324; O 2.477 -0.729 3.167; H 3.291 -1.240 3.290; H 2.712 0.197 3.426; O 2.952 1.894 3.846; H 2.267 2.336 3.285; H 3.801 2.224 3.514; O -0.491 1.495 -3.479; H 0.101 2.252 -3.250; H -0.636 1.530 -4.436; O -0.514 5.336 -1.350; H -0.043 6.106 -0.996; H -0.839 4.837 -0.552; O -1.378 3.778 0.688; H -1.367 2.906 0.212; H -0.650 3.688 1.333; O 4.107 -0.662 -0.709; H 3.245 -0.672 -0.211; H 4.406 0.260 -0.693; O 2.688 -1.628 -2.781; H 3.353 -1.208 -2.177; H 3.003 -1.491 -3.687; O -0.839 -3.663 -1.309; H -0.927 -3.489 -2.258; H 0.136 -3.612 -1.129; O 1.060 3.415 -2.365; H 1.860 3.787 -2.766; H 0.526 4.191 -2.032; O 0.936 2.871 2.243; H 1.331 2.750 1.356; H 0.390 2.052 2.309; O 1.805 -3.337 -0.670; H 1.768 -2.501 -0.145; H 2.184 -3.040 -1.519; O -2.246 -2.213 2.688; H -2.699 -3.053 2.524; H -1.871 -1.955 1.810"}], "run_times": ["a search by a learned potential (OrbMol-v2, with a cheap continuum), with single points by B3LYP-D4 in C-PCM water in PySCF, 4 runs (2 to 15 atoms): 18 to 249 s each on 8 vCPUs (AMD EPYC).", "relaxation of the likeliest forms by B3LYP-D4 in C-PCM water, in PySCF, 6 runs (14 to 15 atoms): 93 to 489 s each on 8 vCPUs (AMD EPYC, Intel Xeon).", "a search by a learned potential (OrbMol-v2, with a cheap continuum), with single points and forces by B3LYP-D4 in C-PCM water in PySCF, 5 runs (14 to 15 atoms): 120 to 299 s each on 8 vCPUs (AMD EPYC).", "relaxation of the likeliest forms by B3LYP-D4 in C-PCM water, in PySCF, 2 runs (2 to 3 atoms): 16 to 17 s each on 4 vCPUs (AMD EPYC).", "vibrations by B3LYP-D4 in C-PCM water, in PySCF, 5 runs (2 to 12 atoms): 5 to 328 s each on 4 vCPUs (AMD EPYC, Intel Xeon).", "def2-TZVPD single points in PySCF, in four functionals in SMD water, and in ωB97M-V also in C-PCM and a vacuum, 17 runs (2 to 15 atoms): 9 to 454 s each on 4 vCPUs (AMD EPYC, Intel Xeon).", "vibrations by B3LYP-D4 in C-PCM water, in PySCF, 3 runs (12 to 15 atoms): 169 to 288 s each on 16 vCPUs (AMD EPYC, Intel Xeon).", "a search of outer waters by a learned potential (OrbMol-v2, with a cheap continuum), 9 runs (38 to 51 atoms): 374 to 968 s each on 32 vCPUs (AMD EPYC, Intel Xeon).", "relaxation with outer waters by B3LYP-D4 in C-PCM water, in PySCF, 15 runs (38 to 51 atoms): 313 to 2,470 s each on 16 vCPUs (AMD EPYC, Intel Xeon).", "a search of outer waters by a learned potential (OrbMol-v2, with a cheap continuum), with a closed-shell stand-in for the centre, 6 runs (47 to 51 atoms): 566 to 1,731 s each on 32 vCPUs (AMD EPYC, Intel Xeon).", "def2-TZVPD single points in PySCF, in three functionals in SMD water, 6 runs (47 to 51 atoms): 1,002 to 1,677 s each on 16 vCPUs (AMD EPYC, Intel Xeon).", "vibrations with outer waters by B3LYP-D4 in C-PCM water, in PySCF, 12 runs (38 to 51 atoms): 856 to 2,353 s each on 32 vCPUs (AMD EPYC, Intel Xeon).", "def2-TZVPD single points in PySCF, in three functionals in SMD water, 3 runs (38 atoms): 551 to 857 s each on 8 vCPUs (AMD EPYC, Intel Xeon)."]}